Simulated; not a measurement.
{"formula": "ScAgSn", "space_group": "P-62m", "property": "orbital make-up of the electronic states", "method": {"name": "r²SCAN, with Löwdin's projections of the states", "program": "our DFT code", "known_error": "In our tests on 61 crystals, our DFT code and VASP agreed within 0.05 eV on a centre and 1 point on a share nine times in ten, but another choice of orbitals often changes a share by 10 to 60% of itself, and typically moves a centre by 0.1 eV, or by 0.3 for an early metal's d and 0.7 for a metal's p."}, "notes": ["Our DFT code projects the states on free atoms' orbitals, made orthogonal by Löwdin's method, and our own script averages over energy, so counts and shares are approximate.", "A shell's centre is the mean energy of the middle 80% of its filled states, over all its element's atoms, and its marks are the means around their 10% and 90% points. Its count includes its share of the bonds, so a formally empty shell has one too.", "Energies are from the Fermi level, and states are counted down to −12 eV, or −17 for Sc 3d, Sn 5s and Sn 5p. A shell may have gaps between its marks, so its centre is a mean and needn't be a level. Weight in a distant band can pull a mark far out, and the centre too.", "Densities of states are of both spins, and are converged to about 5%, except beside narrow peaks and in dips. Those at the Fermi level are averaged over about 0.1 eV, so beside a steep edge they take in its tail.", "The rest of the states lies in shells that aren't named, such as most elements' outer s, or in no orbital, as between the atoms. Most metals' empty p shells aren't projected on, so their neighbours' counts and shares take in part of that weight.", "The d shell of Sc is wide enough to take in part of the neighbours' states, so its weight in the filled states and at the Fermi level can be too high.", "These states are calculated without spin–orbit coupling, which would split Sn 5p.", "The remaining notes are on the crystal's structure and ground state.", "A real form can lie above another if it is made at high pressure or temperature. DFT can also misrank two forms, as r²SCAN puts rutile above anatase, and hcp Co above bcc."], "caution": "The crystal's structure or ground state is in some doubt; see the notes after the results.", "values": {"filled_shells": {"Sc 3d": {"electrons_per_atom": 1.8, "centre_eV": -1.87, "lower_mark_eV": -5.7, "upper_mark_eV": -0.5}, "Ag 4d": {"electrons_per_atom": 9.8, "centre_eV": -5.46, "lower_mark_eV": -6.2, "upper_mark_eV": -4.4}, "Sn 5s": {"electrons_per_atom": 1.5, "centre_eV": -8.08, "lower_mark_eV": -9.3, "upper_mark_eV": -3.6}, "Sn 5p": {"electrons_per_atom": 3.5, "centre_eV": -2.78, "lower_mark_eV": -5.8, "upper_mark_eV": -0.9}}, "states_at_the_fermi_level_per_eV_per_atom": 0.18, "mean_states_per_eV_per_atom_in_ranges_from_the_fermi_level": {"−1.5 to 0 eV": 0.47, "−0.3 to 0 eV": 0.17, "0 to 0.3 eV": 0.2, "0 to 1.5 eV": 0.81}, "shares_at_the_fermi_level_percent": {"Sc 3d": 74, "Sn 5p": 15, "Ag 4d": 3, "Sn 5s": 1, "the rest": 7}, "states_at_the_fermi_level_per_eV_per_atom_of_its_element": {"Sc 3d": 0.4, "Ag 4d": 0.018, "Sn 5s": 0.003, "Sn 5p": 0.084}}, "structure": {"cell": {"a": 7.154, "c": 4.326}, "sites": [["Sc", "3f", 0.4314, 0, 0], ["Ag", "3g", 0.7523, 0, 0.5], ["Sn", "1a", 0, 0, 0], ["Sn", "2d", "1/3", "2/3", 0.5]], "relaxed_in": "r²SCAN", "starting_structure": "a measured one from the Crystallography Open Database"}, "ground_state": {"method": "r²SCAN", "program": "our DFT code", "energy_above_hull_meV_per_atom": 8, "magnetic_order": "none"}, "notes_on_the_results": {"notes": ["Within 1.5 eV of the Fermi level the density of states, per eV and atom and averaged over about 0.1 eV, is highest (1.37) at +0.95 eV. Within 1.5 eV of the Fermi level it is lowest (0.16) at −0.10 eV.", "The remaining notes are on the crystal's structure and ground state.", "The crystal's relaxation began in space group Ima2 with 18 atoms in the primitive cell, and ended within 0.03 Å of the higher symmetry of space group P-62m.", "The crystal lies 8 meV per atom above another structure of this formula, one built by analogy with a form of LuAgSn, in space group P6_3mc."]}, "run_times": {"this_property": ["Our DFT code, r²SCAN single point with density of states (9 atoms, 288 k-points, 1,815-point k-mesh for the density of states): 21 s on 16 vCPUs (AMD EPYC)."]}}